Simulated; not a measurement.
{"formula": "RbVO3", "space_group": "Pbcm", "property": "band gap under pressure", "method": {"name": "r²SCAN, from cells of slightly less and more volume with the shape and atoms relaxed, at 0 K", "program": "dft", "known_error": "In our tests of r²SCAN on nine mostly stiff crystals without moments, the gap's dE/d ln V was on average 1.0 eV from the measured one and its dE/dP 7 meV per GPa, though a soft crystal's error per GPa can be many times that."}, "notes": ["The remaining notes are on the crystal's structure and ground state.", "In a chromate or an alkali metal's vanadate, the gap in r²SCAN can be too wide, as four were by 15 to 23% in our tests."], "caution": "Some of these results are doubtful; see the notes after them.", "structure": {"cell": {"a": 5.303, "b": 11.381, "c": 5.702}, "sites": [["Rb", "4d", 0.068, 0.1009, 0.25], ["V", "4d", 0.4666, 0.8346, 0.25], ["O", "4c", 0.4318, 0.25, 0], ["O", "4d", 0.1579, 0.8497, 0.25], ["O", "4d", 0.3975, 0.4633, 0.25]], "relaxed_in": "r²SCAN", "starting_structure": "a measured one from the Crystallography Open Database"}, "values": {"gap_slope_with_pressure_meV_per_GPa": 13.8, "gap_slope_with_log_volume_eV": -0.39, "least_direct_gap_slope_with_log_volume_eV": -0.43, "hydrostatic_bulk_modulus_GPa": 28.2}, "measured": ["Measured: bulk modulus 42.9 GPa (single crystal, isothermal, linear P-V fit, single-crystal XRD).", "Measured: bulk modulus 42.9 GPa (single crystal, linear P-V fit, diamond-anvil single-crystal XRD)."], "ground_state": {"method": "r²SCAN", "program": "dft", "energy_above_hull_meV_per_atom": 0, "band_gap_eV": 3.45, "magnetic_order": "none"}, "notes_on_the_results": {"notes": ["With 2% less and more volume (steps of 0.02 in ln V), and the shape and atoms relaxed, the pressure changes by +0.60 and −0.53 GPa, which is a bulk modulus of 28.2 GPa. Each 1% of volume changes a by 0.46%, b by 0.39% and c by 0.14%.", "The r²SCAN gap changes by +8 meV when squeezed and by −7 meV when stretched, so dE/d ln V is −0.39 eV and dE/dP is 13.8 meV per GPa.", "The least direct gap changes by +9 meV when squeezed and by −8 meV when stretched, so its dE/d ln V is −0.43 eV and its dE/dP is 15.1 meV per GPa.", "A slope of under 1 eV in the volume is within the method's error, so even its sign is unsure.", "The remaining notes are on the crystal's structure and ground state.", "Learned potentials relaxed some other structures of this formula and put them higher, and DFT didn't calculate them, so one may still be lower."]}, "run_times": {"this_property": ["r²SCAN relaxation in a fixed cell, 6 runs (20 atoms, 120 k-points): from 14 s (3 steps) to 26 s (6 steps) on 16 vCPUs (AMD EPYC), summing to 2.1 min.", "r²SCAN single point with band energies, 3 runs (20 atoms, 24 k-points): from 7 s (bands at 35 k-points) to 9 s (bands at 38 k-points) on 16 vCPUs (AMD EPYC), summing to 23 s.", "Together these used 40 vCPU-minutes."]}}